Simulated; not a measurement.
{"step": "Si3H8* → SiH3SiH2* + SiH3*", "covered_by": "Br*, 12 in the cell, or 8.8 a nm²", "face": "C54-TiSi₂(111)", "about": "Part of a network of reactions for the thermal atomic layer deposition of TiSi2 on itself. The slab was cut from the crystal at rev-vdW-DF2's lattice (a = 4.805, b = 8.267, c = 8.541 Å), and is 6.9 Å thick, with its lowest 42% of atoms held and Si outermost. In rev-vdW-DF2 it had the lowest surface energy of 26 endings of 9 low-index faces that aren't polar, each in its smallest cell, at chemical potentials midway between those of the film's equilibria with its two neighbouring solids. In rev-vdW-DF2's tests of this slab with Cl, CO and an adatom, a finer k-mesh than the energies' moved an energy of adsorption by up to 0.01 eV (1.1%), a wider cell (where the site was the same) by 0.006 eV (0.5%), and more held layers by 0.04 eV (3.5%), where the percentages are of those energies' mean size. The film is taken to be this form of the crystal, though it may grow in another, or be amorphous.", "method": "Plane-wave PAW DFT in our DFT code. rev-vdW-DF2 made the structures and vibrations, from starts that learned potentials proposed, and r²SCAN+rVV10, optB88-vdW and RPBE are single points on those structures. optB88-vdW is close kin to rev-vdW-DF2, so their agreement shows little. RPBE has no dispersion, so it binds large fragments too weakly, to the slab and to each other. A star marks what is adsorbed. Energies are electronic, with no zero-point energy unless they say so. PET-MAD ran with D3 dispersion. The slab is Ti24Si48, with its lowest 30 atoms held, in a cell of 1.36 nm² by 27.5 Å, with a dipole correction. Its k-mesh is 2×2 shifted for structures and 3×3 for energies, which are extrapolated from a Gaussian smearing of 0.2 eV. Each energy had a search for lower electronic states. rev-vdW-DF2's also tested for a magnet, and the other methods have spin only where it found one. In a bond or a structure the slab's atoms are marked (s) and the layer's (l), and z is from the slab's highest atom under the layer alone. Atoms count as bonded within 1.22 times the sum of their covalent radii plus 0.1 Å, and hollows of different stacking aren't told apart. Wavenumbers are with the slab held still, so by the reduced mass the stretch of a bond to one of its atoms is too low, by up to about half where that atom is much the lighter. The layer is held still too, so the stretch of a heavy atom's bond to one of its light atoms can be several times too low. The layer's copies are spectators, and whatever the equation names is added to them. Every structure has that same count, which stay whole on the slab but are arranged anew, and its energy is taken against the layer alone, as its own search arranged it, which needn't be the lowest way. What is added can squeeze the spectators into the rest of a small cell, which can cost more than on a wide face at this coverage. Only a metal atom that is added, bare or in a complex, may bond to spectators, and not if one of its ligands is their like. Any other bond to one counts as another species, and so as another step. Whether such a layer would form, or last at a process's temperature, isn't tested here. Each reactant and product is at its lowest found, in a cell of its own with the whole layer. But Si3H8* was sought by landing the free molecule, so a lower form may lie behind a barrier. A path may pass through such a form, and the values still count from the given one.", "the_layer_alone_in_rev-vdW-DF2": {"copies_by_their_bonds": {"Br to 1 Si and 1 Ti": 5, "Br to 1 Si": 4, "Br to 1 Si and 2 Ti": 2, "Br to 2 Si and 1 Ti": 1}, "it_rebuilds_the_face": "It moves atoms of the slab by up to about 1.8 Å."}, "search": "The learned potential PET-MAD began 36 scans and 80 guesses with the bonds half made, tried tops in 64 further arrangements of the spectators, and refined the lowest.", "known_errors": ["Against 15 barriers of small molecules on Ru, Rh, Ir and NiAl, derived from measurements (three are those of functionals that match molecular beams, one of them RPBE), the mean absolute error was 0.41 eV (46% of the mean size) in rev-vdW-DF2, 0.50 (55%) in r²SCAN+rVV10, 0.35 (39%) in optB88-vdW and 0.16 (18%) in RPBE. On average rev-vdW-DF2 put the 7 from the gas 0.56 eV (77%) too low, the 5 splittings on the surface 0.29 eV (31%) too low and the 3 recombinations 0.28 eV (22%) too high. In rev-vdW-DF2, 29 differences between them of over 0.2 eV (0.87 on average) were 58% off, and 86% had the right sign. So rev-vdW-DF2 missed our pass mark (0.2 eV and 25%, with differences under 50% off and 85% right in sign). RPBE met it. Trends between faces are barely tested. No measured case had a halogen, a precursor or a large ligand, or was on Mo or a silicide.", "That check is of clean faces. Among spectators only two values were checked, water's binding among O on Ru and CO's barrier to burning among O on Rh (with 0.44 of a layer, against the measured 0.5), and the mean absolute error was 0.18 eV (20% of the mean size) in rev-vdW-DF2, 0.33 (37%) in r²SCAN+rVV10, 0.18 (21%) in optB88-vdW and 0.27 (30%) in RPBE. These are too few for a pass.", "A lower arrangement may exist. A fragment that is no step's reactant has seldom had such a start.", "Of 161 random states and tops on covered faces, a search twice as long from another seed found one lower by over 0.1 eV for 29 (18%), by 1.12 eV at most, and only a higher one for 25. It found one for 1 of the 2 that had none.", "In 14 random cases with no spin in the narrower cells, VASP's r²SCAN+rVV10 gave the saddles' heights over their two ends within 0.008 eV of this program's on average (1.0% of their mean size), and 0.04 eV at worst."], "outcome": "Its barrier is unknown, which doesn't show that the step is slow. The search with the potential found no path from these reactants to these products. That may mean that the layer leaves it no room or reacts with it, or only that the search failed.", "reaction_energy_eV": {"covered": {"rev-vdW-DF2": 0.83, "r²SCAN+rVV10": 1.23, "optB88-vdW": 1.07, "RPBE": 2.6, "range": "1.77 eV, 124% of their mean size (0.40 eV without RPBE)", "signs": "agree"}, "clean": {"rev-vdW-DF2": -0.29, "r²SCAN+rVV10": -0.32, "optB88-vdW": -0.32, "RPBE": -0.48}}, "notes": ["Si3H8* is bound differently on the clean face (Si to 1 Si and 1 Ti; H to 1 Si and 1 Ti; H to 1 Ti), so the two faces' values are of unlike states."], "doubts": ["Some of these results are doubtful; see the notes after them."], "notes_on_the_results": {"doubts": ["Si3H8*, with the layer, moves an atom of the slab by about 2.11 Å, so it doesn't simply lie on the face as that was cut.", "On PET-MAD 13 of 56 starts of Si3H8* broke up, so it may split where it reaches the slab, as most of those starts put it in a ready hole in the layer. Its state is only the lowest that stayed whole.", "In rev-vdW-DF2 2 of 5 starts of Si3H8* on the clean face didn't stay as they were. The lowest of those became SiH3SiHSiH3* + H*, 0.03 eV above the given state, which may be short-lived.", "On PET-MAD 20 of 112 starts of Si3H8* on the clean face broke up, so it may split as it lands. Its state is only the lowest that stayed whole.", "SiH3SiH2*, with the layer, moves an atom of the slab by about 1.81 Å, so it doesn't simply lie on the face as that was cut.", "In rev-vdW-DF2 1 of 5 starts of SiH3SiH2* didn't stay as they were. The lowest of those moved an atom of the surface by 2.4 Å, 0.03 eV below the given state, which may be short-lived.", "SiH3*, with the layer, moves an atom of the slab by about 2.11 Å, so it doesn't simply lie on the face as that was cut.", "In rev-vdW-DF2 2 of 4 starts of SiH3* didn't stay as they were. The lowest of those moved an atom of the surface by 2.7 Å, 0.30 eV below the given state, which may be short-lived.", "The layer itself may not last. In rev-vdW-DF2 a structure of it in which one of the slab's atoms left its site lay 0.65 eV lower, and was set aside."]}, "run_times": ["a search for a fragment's layers with the learned potential PET-MAD (96 atoms): 2,700 s on 16 vCPUs (AMD EPYC).", "anneals by molecular dynamics, and relaxations with a learned potential, and not DFT (84 atoms): 110 s on one shared H100.", "relaxations with a learned potential, and not DFT (84 atoms): 3 s on one shared H100.", "rev-vdW-DF2 relaxation of a slab in our DFT code, 4 runs (84 atoms): 79 to 117 s each on 16 vCPUs (AMD EPYC).", "rev-vdW-DF2 single point on a slab in our DFT code, with a search for lower electronic states (84 atoms): 287 s on 16 vCPUs (AMD EPYC).", "a search for a fragment's poses with the learned potential PET-MAD (83 atoms): 1,193 s on 16 vCPUs (AMD EPYC).", "a search for a step's saddles with the learned potential PET-MAD, 2 runs (83 to 95 atoms): 1,374 to 4,205 s each on 16 vCPUs (AMD EPYC, Intel Xeon).", "a search for a fragment's poses among spectators with the learned potential PET-MAD (95 atoms): 985 s on 16 vCPUs (Intel Xeon)."]}